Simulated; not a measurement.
{"reaction": "Ti(CF3)(NMe2)3 → Ti(CF3)(NMe2)2 + NMe2", "what": "Loss of NMe2 from tris(dimethylamido)(trifluoromethyl)titanium as a radical, in the gas", "ligands": {"CF3": "trifluoromethyl", "NMe2": "dimethylamido"}, "about": "Each species is calculated as one uncharged molecule in vacuum, in its lowest form found, whatever its form in a real solid, liquid or vapour. Molecules are chosen to fill series, and some have never been made.", "series": ["Loss of NMe2 from M(CF3)(NMe2)3 as a radical, in the gas", "Loss of X from Ti(CF3)X3 as a radical, in the gas", "Loss of NMe2 from Ti(NMe2)3Z as a radical, in the gas"], "method": {"program": "The DFT code, in Gaussian basis sets, with all electrons and scalar relativity (X2C).", "structures": "Shapes, conformers and spins were searched with the learned potential OrbMol-v2. The lowest few of each spin were then relaxed in PBE0-D3(BJ), which also gave the harmonic vibrations. That used x2c-TZVPPall on C and H, and the energies' basis on other atoms.", "energies": "Single points on those structures, each with a search for lower electronic states, in x2c-TZVPPall (quadruple zeta from K on) with added diffuse functions, and with no counterpoise correction. Open shells are unrestricted, and so is a singlet where that lowers it. Each species has the spin that is lowest in ωB97M-V, which is the main method. ωB97M(2) is a double hybrid. Its second-order term can fail badly for a partly filled d shell, above all in the first row.", "CCSD(T)": "On restricted Hartree–Fock orbitals, in x2c-TZVPPall, plus MP2's change on going to x2c-QZVPPall with added diffuse functions. Hf to Hg instead have cc-pwCVTZ-PP and cc-pwCVQZ-PP, with core potentials. The valence is correlated, with any shells just under it, and the rest is frozen. It isn't extrapolated to a complete basis.", "thermal_terms": "An ideal gas at 1 bar, of rigid rotors with PBE0-D3(BJ)'s unscaled harmonic vibrations. The entropy of modes under about 100 cm⁻¹ is damped by Grimme's formula. Only one conformer counts, so entropies and free energies of floppy molecules are rough. All the methods share these terms, and the spin–orbit shift.", "charges_and_bond_orders": "Intrinsic charges and spin populations come from the DFT code's own form of intrinsic atomic orbitals, and bond orders are Wiberg–Mayer indices in similar orbitals.", "spin_orbit_coupling": "Only degenerate radicals' first-order lowering is counted, from their PBE0 orbitals, or for a free atom from the DFT code's built-in PBE atom."}, "check_against_measurements": "This reaction counts as unchecked, as the check had too few cases like it. On 30 measured transition metals' bond enthalpies (nearly all to F, Cl or methyl, and none of them to Zr or Hf), ωB97M-V is off by a mean of 18 kJ/mol (4.8%), and passes the marks that were set beforehand.", "check_of_the_search": "Of 139 random reactions that were searched again, with 2.5 times the effort and other random starts, 0 of 263 species and 2 of 32 saddles came out over 4 kJ/mol lower. The largest fall in a barrier was 41 kJ/mol (13%). The reaction enthalpies moved by a mean of 0.1 kJ/mol (0.04%). That leaves out 1 whose repeat hadn't ended.", "doubts": ["Some of these results are doubtful; see the notes after them."], "products_less_reactants": {"enthalpy_at_298_K_kJ_per_mol": {"ωB97M-V": 342.6, "PBE0-D3(BJ)": 339.5, "r²SCAN-D4": 351.1, "ωB97M(2)": 373.3, "CCSD(T)": 380.9}, "agreement": "The 5 values agree on its sign. They span 41 kJ/mol, or 12% of ωB97M-V's.", "its_parts_kJ_per_mol": {"ωB97M-V electronic energy": 355.1, "spin–orbit shift": 0.0, "PBE0-D3(BJ) zero-point energy": -16.1, "heating to 298 K": 3.6}, "PBE0-D3(BJ)_entropy_at_298_K_J_per_mol_K": 227, "ωB97M-V_Gibbs_energy_at_1_bar_kJ_per_mol": {"298 K": 275, "500 K": 230, "700 K": 186}, "D3(BJ)_dispersion's_part_of_PBE0's_value_kJ_per_mol": 23.5}, "the_broken_bond_in_PBE0-D3(BJ)": {"ligand": "NMe2", "distances_Å": {"Ti–N": 1.874}, "bond_order": 1.06, "relaxed_force_constant_N_per_m": 333, "ligand's_intrinsic_charge_e": -0.25, "ligand's_Bader_charge_e": -0.46, "electronic_energy_to_part_the_unrelaxed_fragments_kJ_per_mol": 374, "their_relaxation_afterwards_kJ_per_mol": {"the rest": -20, "the ligand": -2}}, "ceilings_on_the_rate": {"method": "A rough ceiling, as no path was searched: the equilibrium constant, times the rate at which the two products would rejoin if every collision of hard spheres 5 Å across did so, and at most kT/h. A barrier to rejoining, a change of spin or the need to line up makes the real rate lower, perhaps by powers of ten. It's the forward rate alone, in the high-pressure limit, so a small molecule at a reactor's pressure can be far slower, and a surface far faster. The rates aren't checked against measurements, and an error of 10 kJ/mol changes one 8-fold at 300 °C. The methods share their entropies, whose error can be tenfold too, and isn't in the spread.", "200 °C": {"log10_of_the_rate_per_s": {"ωB97M-V": -16.2, "PBE0-D3(BJ)": -15.9, "r²SCAN-D4": -17.2, "ωB97M(2)": -19.6, "CCSD(T)": -20.5}, "spread_across_methods_in_powers_of_ten": 4.6, "in_ωB97M-V": {"set_by": "the products' parting", "ΔH_kJ_per_mol": 341, "log10_of_the_prefactor_of_exp(−ΔH/RT)_per_s": 21.4}}, "300 °C": {"log10_of_the_rate_per_s": {"ωB97M-V": -9.7, "PBE0-D3(BJ)": -9.4, "r²SCAN-D4": -10.5, "ωB97M(2)": -12.5, "CCSD(T)": -13.2}, "spread_across_methods_in_powers_of_ten": 3.8, "in_ωB97M-V": {"set_by": "the products' parting", "ΔH_kJ_per_mol": 340, "log10_of_the_prefactor_of_exp(−ΔH/RT)_per_s": 21.3}}, "400 °C": {"log10_of_the_rate_per_s": {"ωB97M-V": -5.2, "PBE0-D3(BJ)": -4.9, "r²SCAN-D4": -5.8, "ωB97M(2)": -7.6, "CCSD(T)": -8.2}, "spread_across_methods_in_powers_of_ten": 3.2, "in_ωB97M-V": {"set_by": "the products' parting", "ΔH_kJ_per_mol": 339, "log10_of_the_prefactor_of_exp(−ΔH/RT)_per_s": 21.1}}}, "species": [{"species": "Ti(CF3)(NMe2)3", "name": "tris(dimethylamido)(trifluoromethyl)titanium", "formula": "C7H18F3N3Ti", "spin": "singlet", "starts_relaxed": {"by the learned potential": 32, "by DFT, until clearly higher": 1}, "in_PBE0-D3(BJ)": {"bonds_to_the_centre": [{"ligand": "CF3", "count": 1, "distances_Å": {"Ti–C": 2.19}, "bond_order": 0.63, "relaxed_force_constant_N_per_m": 160, "ligand's_intrinsic_charge_e": -0.51}, {"ligand": "NMe2", "count": 3, "distances_Å": {"Ti–N": 1.874}, "bond_order": 1.06, "relaxed_force_constant_N_per_m": 333, "ligand's_intrinsic_charge_e": -0.25}], "angles_degrees": {"C–Ti–N": [105], "N–Ti–N": [113]}, "centre's_charge_e": {"intrinsic": 1.25, "Bader": 2.05}, "dipole_moment_D": 4.56, "highest_filled_level_eV": -6.62, "orbital_gap_eV": 5.66, "zero_point_energy_kJ_per_mol": 679.7, "entropy_at_298_K_J_per_mol_K": 595, "strongest_harmonic_infrared_bands_[cm⁻¹,km/mol]": [[624, 158], [985, 350], [1028, 443], [1163, 187], [2987, 525]], "atoms_Å": "Ti 0.000 0.000 0.000; F 0.766 2.364 1.697; C 0.860 1.004 1.746; F 2.188 0.750 1.927; F 0.271 0.653 2.925; C 1.810 -2.119 0.244; N 0.397 -1.817 0.231; C -0.432 -2.969 0.461; H 2.408 -1.212 0.112; H 2.080 -2.821 -0.556; H 2.113 -2.562 1.201; H -0.222 -3.425 1.437; H -1.487 -2.696 0.431; H -0.262 -3.737 -0.304; C 1.764 0.224 -2.460; N 0.857 0.760 -1.482; C 0.617 2.177 -1.643; H 2.746 0.713 -2.406; H 1.906 -0.846 -2.308; H 1.380 0.370 -3.478; H 1.551 2.747 -1.579; H -0.041 2.556 -0.854; H 0.147 2.399 -2.610; C -2.505 -0.152 1.232; N -1.834 0.378 0.066; C -2.700 1.143 -0.788; H -1.804 -0.689 1.879; H -3.307 -0.848 0.953; H -2.944 0.651 1.837; H -2.157 1.511 -1.658; H -3.127 2.006 -0.258; H -3.538 0.533 -1.150"}}, {"species": "Ti(CF3)(NMe2)2", "name": "bis(dimethylamido)(trifluoromethyl)titanium", "formula": "C5H12F3N2Ti", "spin": "doublet", "⟨S²⟩_in_ωB97M-V": 0.755, "starts_relaxed": {"by the learned potential": 32, "by DFT, until clearly higher": 3}, "in_PBE0-D3(BJ)": {"bonds_to_the_centre": [{"ligand": "CF3", "count": 1, "distances_Å": {"Ti–C": 2.206}, "bond_order": 0.64, "relaxed_force_constant_N_per_m": 69, "ligand's_intrinsic_charge_e": -0.53}, {"ligand": "NMe2", "count": 2, "distances_Å": {"Ti–N": 1.883}, "bond_order": 1.05, "relaxed_force_constant_N_per_m": 326, "ligand's_intrinsic_charge_e": -0.29}], "angles_degrees": {"C–Ti–N": [118, 119], "N–Ti–N": [120]}, "centre's_charge_e": {"intrinsic": 1.11, "Bader": 1.72}, "centre's_intrinsic_spin_population": 1.12, "dipole_moment_D": 4.44, "highest_filled_level_eV": -5.48, "orbital_gap_eV": 4.06, "zero_point_energy_kJ_per_mol": 460.9, "entropy_at_298_K_J_per_mol_K": 542, "strongest_harmonic_infrared_bands_[cm⁻¹,km/mol]": [[967, 156], [981, 195], [1054, 210], [1176, 224], [2986, 352]], "atoms_Å": "Ti 0.000 0.000 0.000; F 0.814 0.077 2.734; C -0.416 0.321 2.142; F -0.738 1.585 2.525; F -1.282 -0.486 2.799; C -0.716 2.721 -0.765; N -0.133 1.465 -1.175; C 0.323 1.474 -2.541; H -1.037 2.681 0.279; H 0.004 3.545 -0.860; H -1.593 2.971 -1.375; H 0.800 0.525 -2.801; H 1.063 2.267 -2.710; H -0.504 1.637 -3.244; C -0.145 -2.766 0.363; N -0.063 -1.758 -0.669; C -0.055 -2.309 -1.996; H -0.150 -2.314 1.362; H 0.708 -3.456 0.321; H -1.066 -3.357 0.279; H 0.810 -2.968 -2.155; H -0.018 -1.518 -2.747; H -0.960 -2.902 -2.186"}}, {"species": "NMe2", "name": "dimethylaminyl radical", "formula": "C2H6N", "smiles": "C[N]C", "spin": "doublet", "⟨S²⟩_in_ωB97M-V": 0.754}], "notes_on_the_results": {"doubts": ["ωB97M-V's reaction energy is 38 kJ/mol below CCSD(T)'s 393 (both electronic), so the main value is unsure.", "By the learned potential, Ti(CF3)(NMe2)2 has a rearranged form, with 1 C–F bond broken, that is about 112 kJ/mol lower. The values are for the intact form."]}, "run_times": ["search over shapes, conformers and spins, with the learned potential OrbMol-v2, 3 runs (9 to 32 atoms): 11 to 399 s each on 4 vCPUs (AMD EPYC).", "PBE0-D3(BJ) relaxations and vibrations, in the DFT code (32 atoms): 420 s on 16 vCPUs (AMD EPYC).", "single points in four functionals, with PBE0's charges and bond orders, in the DFT code (32 atoms): 239 s on 16 vCPUs (AMD EPYC).", "PBE0-D3(BJ) relaxations and vibrations, in the DFT code (23 atoms): 2,354 s on 8 vCPUs (AMD EPYC).", "single points in four functionals, with PBE0's charges and bond orders, in the DFT code (23 atoms): 653 s on 8 vCPUs (AMD EPYC).", "PBE0-D3(BJ) relaxations and vibrations, in the DFT code (9 atoms): 16 s on 4 vCPUs (AMD EPYC).", "single points in four functionals, with PBE0's charges and bond orders, in the DFT code (9 atoms): 31 s on 4 vCPUs (AMD EPYC).", "CCSD(T) in a triple-zeta basis, and MP2 in a quadruple-zeta one, in the DFT code, 2 runs (23 to 32 atoms): 71 to 152 s each on one H200.", "CCSD(T) in a triple-zeta basis, and MP2 in a quadruple-zeta one, in the DFT code (9 atoms): 28 s on 8 vCPUs (AMD EPYC).", "PBE0-D3(BJ) single points of the two unrelaxed fragments, in the DFT code (23 atoms): 30 s on 8 vCPUs (AMD EPYC)."]}